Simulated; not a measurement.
{"formula": "Ba3SbN", "space_group": "P6_3/mmc", "property": "quasiparticle band gap", "method": {"name": "G₀W₀ from r²SCAN, without phonons or spin–orbit coupling, but for the values that name the coupling", "program": "dft", "known_error": "In our tests on 16 semiconductors with heavy atoms, none an oxide, G₀W₀ from r²SCAN missed the measured band gap by 0.2 eV on average without spin–orbit coupling, and by 0.13 with it."}, "notes": ["For the gap with spin–orbit coupling, each band edge is moved as the coupling moves it in r²SCAN.", "The DFT code gives the quasiparticle levels, and our own scripts extrapolate them in plane waves and k-points and interpolate them onto a denser mesh of k-points."], "caution": "The crystal's structure or ground state is in some doubt; see the notes after the results.", "values": {"band_gap_eV": 1.5, "gap_type": "direct", "valence_top_at": "Γ", "conduction_bottom_at": "Γ", "least_direct_gap_eV": 1.5, "numerical_error_eV": 0.06, "quasiparticle_weight_at_valence_top": 0.73, "quasiparticle_weight_at_conduction_bottom": 0.78, "gap_between_the_same_states_in_r²SCAN_eV": 1.08, "gap_between_the_same_states_with_bare_exchange_eV": 6.7, "band_gap_with_spin_orbit_eV": 1.41, "least_direct_gap_with_spin_orbit_eV": 1.41}, "structure": {"cell": {"a": 7.529, "c": 6.627}, "sites": [["Ba", "6h", 0.8396, 0.6792, 0.25], ["Sb", "2c", "1/3", "2/3", 0.25], ["N", "2a", 0, 0, 0]], "relaxed_in": "r²SCAN+rVV10", "starting_structure": "a calculated one from the Materials Project"}, "ground_state": {"method": "r²SCAN+rVV10", "program": "dft", "energy_above_hull_meV_per_atom": 0, "band_gap_eV": 1.05, "band_gap_with_spin_orbit_eV": 0.96, "magnetic_order": "none"}, "notes_on_the_results": {"notes": ["G₀W₀ starts from r²SCAN without rVV10, whose gap on this structure is 1.08 eV.", "On 64 k-points, with the screening and the empty bands cut off at 100 eV, G₀W₀'s gap is an unconverged 1.23 eV. Extrapolating the mesh, from 27 and 64 points, changes that by +0.01 eV. Extrapolating the basis, by runs with harder PAW files and cutoffs of up to 260 eV on a coarser mesh, and by a remainder that is fitted to higher cutoffs in small cells, changes it by +0.25 eV. The numerical error is about ±0.06 eV, mostly from the basis.", "The remaining notes are on the crystal's structure and ground state.", "Learned potentials relaxed some other structures of this formula and put them higher, and DFT didn't calculate them, so one may still be lower."]}, "run_times": {"this_property": ["G₀W₀@r²SCAN quasiparticle energies with their ground state, 4 runs (10 atoms): from 16 s (2 k-points, 789 bands, 100 eV screening cutoff) to 64 s (2 k-points, 1,622 bands, 165 eV screening cutoff) on 4 vCPUs (AMD EPYC), summing to 2.6 min.", "G₀W₀@r²SCAN quasiparticle energies with their ground state, 2 runs (10 atoms): 54 s (4×4×4 k-mesh, 789 bands, 100 eV screening cutoff) and 54 s (2 k-points, 3,153 bands, 260 eV screening cutoff) on 16 vCPUs (AMD EPYC).", "r²SCAN+rVV10 single point with band energies (10 atoms, 36 k-points, bands at 13 k-points): 11 s on 4 vCPUs (AMD EPYC).", "r²SCAN single point, 2 runs (10 atoms): 8 s (36 k-points) and 11 s (150 k-points) on 4 vCPUs.", "r²SCAN single point with band energies, 2 runs (10 atoms, 36 k-points): 10 s (bands at 3 k-points) and 16 s (bands at 40 k-points) on 4 vCPUs (AMD EPYC).", "r²SCAN+SOC single point with band energies (10 atoms, 36 k-points, with a search for the band edges over many further k-points): 11 s on 16 vCPUs (AMD EPYC).", "Together these used 46 vCPU-minutes."]}}